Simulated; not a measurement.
{"property": "core-level binding energies and their shifts (XPS)", "surface": "bare Ge(100), with buckled dimers (p(2×2))", "species": "Hf(NMe2)4 (tetrakis(dimethylamido)hafnium), adsorbed whole. 2 of its N are each bonded to 1 Ge of the surface; its Hf is bonded to 2 Ge of the surface.", "structure_from": "r²SCAN+rVV10 in our DFT code relaxed it, after a search with a learned potential. It's the lowest structure found in which the adsorbate stays whole, and its reactions, which may lead lower, weren't searched for. In that functional it lies at -2.94 eV from the clean slab and the free adsorbate.", "series": ["Core levels after adsorption of compounds of Hf on bare Ge(100), with buckled dimers (p(2×2)), changing the ligands", "Core levels after adsorption of the compounds M(NMe2)4 on bare Ge(100), with buckled dimers (p(2×2)), changing the central atom M", "Core levels after adsorption of Hf(NMe2)4 on the bare (100) faces of group IV, changing the crystal", "Core levels after adsorption of Hf(NMe2)4 on Ge(100), changing how the surface is ended"], "slab": "The slab was cut from the bulk crystal, with 7 atomic layers and an H-capped back. The lowest 2 layers and their H are held. Here its cell has 56 Ge, 40 H, Hf, 8 C and 4 N in all, on 1.28 nm², which makes 0.78 of the added species per nm². The p(2×2) buckling stands in for the real face's closely related c(4×2).", "definition": "A binding energy is the energy that takes one electron out of that atom's core shell, with the other electrons relaxed and the nuclei held, as in the main line of an X-ray photoelectron spectrum (XPS). It counts from the clean face's vacuum level, with the substrate's own lines held where they are on the clean face, as spectra are aligned in practice. A measured spectrum counts from the sample's Fermi level, and so lies several eV lower, so it's the distances between the lines here, the substrate's included, that compare with one. A shift is this line less the other, so that a positive one is a higher binding energy. Its initial-state part is the change in the depth of the shell's Kohn–Sham level without a hole, and its final-state part is the rest, which is negative where the hole is better screened. Satellites, multiplets and vibrations are left out.", "method": "Plane-wave PAW DFT in VASP 6.6.1, in r²SCAN, HSE06 and PBEsol, all on that one structure, with a cutoff of 450 eV, real-space projectors, Gaussian smearing of 0.05 eV, a shifted 2×2 mesh, and the Coulomb kernel cut off across the vacuum. The PAW files are Ge_d, H, Hf_sv_GW, C and N_GW. Each energy is the difference of two self-consistent total energies, with and without the hole (ΔSCF). The hole is spherical and has no spin, and the rest of the core is frozen. The runs have no spin. The electron leaves the slab. Our own classical correction turns the thin slab, with a hole in every cell, into a thick solid with one hole. It treats the hole as a charge in a layered dielectric (after Komsa and Pasquarello, Phys. Rev. Lett. 110, 095505, 2013), whose permittivity is the slab's own answer to a field in r²SCAN. With a hole the bands' fillings are held, with few or no empty bands, so VASP's warnings of too few bands and of their order are expected. The energy is minimised until a step gains under 3 meV, or for at most 16 steps (twice, if those still gain over 30), in PBEsol from the ground state's orbitals, and then in each other functional from the last one's. That aims at the state which grows out of the ground state, though where the hole pulls an empty level down, electrons can drift into it. Ge's 3d shell is in the valence, so a hole in its 3p shell stands in for one in 3d. HSE06 took one point of that mesh, plus r²SCAN's change from there to the whole mesh. Charges are Bader's, from critic2, and count the hole's own. They're only a rough guide to a shift, since a hole makes its atom's basin swell, and the border between two atoms of one element moves easily. So a species' gain of Bader electrons overstates what the hole draws from the slab, most of all where its atom is bonded to the surface. A bond here is a distance within about 0.4 Å of the sum of two covalent radii.", "scale": "The calculation gives only differences, so each functional is made to match one measured line of each element, which no shift depends on: Hf 4f7/2 at 14.2 eV from the Fermi level in hafnium (as given by the X-Ray Data Booklet), with HSE06 made to match r²SCAN on HfCl4 gas instead; N 1s at 405.52 eV in NH3 gas (as given by Jana and Herbert, 2023); C 1s at 290.84 eV in CH4 gas (as given by Wang and Chong, 2025); Ge 3d5/2 at 36.85 eV in GeH4 gas (our estimate from the unresolved doublet's 36.9 eV in Perry and Jolly, 1973, on a later calibration). ", "known_errors": "Our lab check was on bare and ended faces of Si, Ge, diamond and SiC, small organic molecules on Si and Ge, and bare III–V faces. r²SCAN missed 31 measured shifts between two lines of one element in one sample by 0.12 eV on average, or 25% of their mean size (HSE06 by 0.12 eV and PBEsol by 0.14 eV), and by 0.6 at most, and had the right sign in 24 of the 25 of 0.2 eV or more. It missed 6 distances between lines of unlike elements by 0.17 eV on average, or 0.06% (HSE06 by 0.16 eV and PBEsol by 0.24 eV), and by 0.3 at most. In a change of those from one species or surface to another it missed by 0.23 eV, or 25% of the changes' mean size. That met our own marks. It had no case like this one, with such a species on this sort of substrate, so these values' errors may be larger. A transition metal's own line in a compound is less sure: r²SCAN missed 6 measured shifts of Ti, Cr, Fe and Co between gases by 0.45 eV on average, or 18% (HSE06 by 0.30 eV). The scale of Hf is set in a metallic crystal, and carries over to other materials less well. On such scales r²SCAN's binding energies of gases were off from measurements by -0.1 to +0.1 eV for Sn, -1.2 to -0.3 eV for Ti, -1.1 to -0.3 eV for Cr, +0.3 to +0.4 eV for Fe and +0.2 to +0.9 eV for Co (at most 0.3%), and no other element was tested. A distance between such a line and another element's has that error too, and shifts between like compounds should be surer. On the molecules by which we chose the PAW files, r²SCAN's shifts differed on average from those of all-electron PySCF, whose whole core relaxes, by 0.04 eV for Hf (2%; 3 molecules; 0.25 eV in the final-state part alone), 0.04 eV for N (1%; 8 molecules; 0.02 eV in the final-state part alone), 0.05 eV for C (1%; 10 molecules; 0.03 eV in the final-state part alone) and 0.04 eV for Ge (1%; 5 molecules; 0.10 eV in the final-state part alone). In tests on a few insulators and semiconductors, a line moved by 0.03 eV on average and 0.16 at most with the holes twice as far apart, at the same coverage (21 holes, in PBEsol); by 0.03 eV on average and 0.10 at most with a thicker slab (9 holes, in PBEsol); by 0.01 eV on average and 0.08 at most with a finer k-mesh (15 holes, in PBEsol); by 0.03 eV on average and 0.13 at most with a cutoff of 600 eV and exact projectors (9 holes, in r²SCAN). No shift of a surface species from a free molecule was checked against measurements, and such a one also has the error of the face's vacuum level. The lines are for this coverage, and include the field of the species in the other cells. In three PBEsol tests outside metals, a quarter of the coverage moved a line by 0.14 to 0.37 eV, or 14 to 27% of the species' change to the vacuum level. A line also depends on its structure: bonds 0.02 Å shorter moved one molecule's Hf 4f by 0.22 eV.", "substrate": {"about": "Its own lines are of a hole on one atom near the clean slab's middle, which is only 4 Å under its outermost atoms, moved by their initial-state shifts to the mean of that element's atoms there.", "binding_energy_eV": {"Ge 3d5/2": {"r²SCAN": 33.8, "HSE06": 33.82, "PBEsol": 33.82}}, "standard_deviation_of_those_atoms'_levels_in_r²SCAN_eV": {"Ge": 0.07}, "electronic_permittivity_in_the_slab's_middle_in_r²SCAN": 15.2, "change_of_the_vacuum_level_from_the_clean_face's_in_r²SCAN_eV": -1.28}, "lines": [{"line": "Hf 4f7/2", "atom": "Hf1", "which_is": "Hf in Hf(NMe2)4, bonded to 4 N, and to 2 Ge of the surface", "atoms_like_it_with_itself": 1, "bond_lengths_ang": {"N": [2.03, 2.03, 2.33, 2.33], "surface Ge": [3.1, 3.12]}, "height_over_the_clean_face's_outermost_heavy_atom_ang": 1.9, "doubt": "Its energy was slow to settle, probably as electrons drifted into a level that the hole pulls down. So every functional's value may include some or all of that transfer, and a measured line may be split, or lie higher. ", "binding_energy_eV": {"r²SCAN": 21.04, "HSE06": 21.0, "PBEsol": 20.66}, "shifts": [{"from": "free Hf(NMe2)4's Hf bonded to 4 N", "eV": {"r²SCAN": 0.85, "HSE06": 0.81, "PBEsol": 0.74}, "initial-state_part_in_r²SCAN_eV": 2.78, "final-state_part_in_r²SCAN_eV": -1.93}], "in_r²SCAN": {"bader_charge_without_and_with_the_hole_e": [2.29, 2.13], "species'_gain_of_bader_electrons_with_the_hole": 0.56, "correction_for_the_hole's_images_already_included_eV": 2.74}}, {"line": "N 1s", "atom": "N2", "which_is": "N in Hf(NMe2)4, bonded to 2 C and Hf, and to Ge of the surface", "atoms_like_it_with_itself": 2, "bond_lengths_ang": {"C": [1.48, 1.48], "Hf": [2.33], "surface Ge": [2.02]}, "height_over_the_clean_face's_outermost_heavy_atom_ang": 1.3, "binding_energy_eV": {"r²SCAN": 403.74, "HSE06": 403.76, "PBEsol": 403.82}, "shifts": [{"from": "free Hf(NMe2)4's N bonded to 2 C and Hf", "eV": {"r²SCAN": 0.79, "HSE06": 0.76, "PBEsol": 0.69}, "initial-state_part_in_r²SCAN_eV": 2.74, "final-state_part_in_r²SCAN_eV": -1.95}], "in_r²SCAN": {"bader_charge_without_and_with_the_hole_e": [-1.28, -1.23], "species'_gain_of_bader_electrons_with_the_hole": 0.32, "correction_for_the_hole's_images_already_included_eV": 2.62}}, {"line": "C 1s", "atom": "C3", "which_is": "C in Hf(NMe2)4, bonded to 3 H and N", "atoms_like_it_with_itself": 8, "bond_lengths_ang": {"H": [1.09, 1.1, 1.1], "N": [1.45]}, "height_over_the_clean_face's_outermost_heavy_atom_ang": 4.6, "binding_energy_eV": {"r²SCAN": 290.92, "HSE06": 290.87, "PBEsol": 290.86}, "shifts": [{"from": "free Hf(NMe2)4's C bonded to 3 H and N (the mean of 8 such atoms, at 290.92 eV in r²SCAN, which lie from 290.85 to 290.98)", "eV": {"r²SCAN": 0.01, "HSE06": -0.07, "PBEsol": -0.03}, "initial-state_part_in_r²SCAN_eV": 1.33, "final-state_part_in_r²SCAN_eV": -1.32}], "in_r²SCAN": {"bader_charge_without_and_with_the_hole_e": [0.37, -0.77], "species'_gain_of_bader_electrons_with_the_hole": 0.27, "range_of_the_like_atoms'_initial-state_shifts_from_this_one_eV": [-0.17, 0.08], "correction_for_the_hole's_images_already_included_eV": 3.17}}, {"line": "N 1s", "atom": "N4", "which_is": "N in Hf(NMe2)4, bonded to 2 C and Hf", "atoms_like_it_with_itself": 2, "bond_lengths_ang": {"C": [1.45, 1.46], "Hf": [2.03]}, "height_over_the_clean_face's_outermost_heavy_atom_ang": 3.3, "binding_energy_eV": {"r²SCAN": 403.08, "HSE06": 403.02, "PBEsol": 403.21}, "shifts": [{"from": "free Hf(NMe2)4's N bonded to 2 C and Hf", "eV": {"r²SCAN": 0.12, "HSE06": 0.02, "PBEsol": 0.07}, "initial-state_part_in_r²SCAN_eV": 1.68, "final-state_part_in_r²SCAN_eV": -1.56}], "in_r²SCAN": {"bader_charge_without_and_with_the_hole_e": [-1.26, -1.19], "species'_gain_of_bader_electrons_with_the_hole": 0.3, "correction_for_the_hole's_images_already_included_eV": 2.95}}, {"line": "Ge 3d5/2", "atom": "Ge5", "which_is": "surface Ge bonded to 3 Ge, and to N of the species", "atoms_like_it_with_itself": 2, "bond_lengths_ang": {"Ge": [2.45, 2.5, 2.53], "species N": [2.02]}, "height_over_the_clean_face's_outermost_heavy_atom_ang": -0.6, "binding_energy_eV": {"r²SCAN": 33.97, "HSE06": 34.03, "PBEsol": 33.96}, "shifts": [{"from": "the substrate's own line", "eV": {"r²SCAN": 0.17, "HSE06": 0.2, "PBEsol": 0.14}, "initial-state_part_in_r²SCAN_eV": 0.07, "final-state_part_in_r²SCAN_eV": 0.1}], "in_r²SCAN": {"bader_charge_without_and_with_the_hole_e": [0.3, 0.09], "correction_for_the_hole's_images_already_included_eV": 2.43}}, {"line": "Ge 3d5/2", "atom": "Ge6", "which_is": "surface Ge bonded to 3 Ge, and to Hf of the species", "atoms_like_it_with_itself": 2, "bond_lengths_ang": {"Ge": [2.47, 2.49, 2.53], "species Hf": [3.12]}, "height_over_the_clean_face's_outermost_heavy_atom_ang": -0.2, "binding_energy_eV": {"r²SCAN": 33.22, "HSE06": 33.28, "PBEsol": 33.3}, "shifts": [{"from": "the substrate's own line", "eV": {"r²SCAN": -0.58, "HSE06": -0.55, "PBEsol": -0.52}, "initial-state_part_in_r²SCAN_eV": -0.59, "final-state_part_in_r²SCAN_eV": 0.01}], "in_r²SCAN": {"bader_charge_without_and_with_the_hole_e": [-0.22, -0.46], "correction_for_the_hole's_images_already_included_eV": 2.41}}], "agreement_of_the_functionals": {"shifts_whose_sign_they_agree_on": 4, "shifts_whose_sign_they_disagree_on": 0, "other_shifts_within_0.1_eV_of_zero_in_one_or_more": 2, "their_mean_span": "0.08 eV, or 20% of the shifts' mean size"}, "clean_face's_top_atoms'_binding_energies_in_r²SCAN_eV": ["Ge bonded to 3 Ge, 0.0 Å deep: 33.29", "Ge bonded to 4 Ge, 1.6 Å deep: 33.65", "Ge bonded to 3 Ge, 0.8 Å deep: 33.86"], "structure": {"about": "In Å, with z along the outward normal. The atoms with lines are numbered, and the rest of the species and the slab's nearest atoms follow.", "cell_ang": [[11.313, 0.0, 0.0], [0.0, 11.313, 0.0], [0.0, 0.0, 26.0]], "atoms": ["Hf1 0.00 0.00 0.00", "N2 -0.07 2.25 -0.60", "C3 1.33 0.81 2.66", "N4 1.45 0.07 1.42", "Ge5 -0.57 -2.15 -2.51", "Ge6 -2.30 -0.36 -2.08", "C -2.80 0.46 1.34", "N -1.45 -0.06 1.43", "C -1.31 -0.80 2.68", "H -3.54 -0.35 1.36", "H -3.01 1.12 2.19", "H -2.96 1.02 0.42", "H -1.50 -0.15 3.54", "H -0.32 -1.23 2.78", "H -2.05 -1.62 2.72", "C 1.32 -2.99 -0.51", "N 0.05 -2.25 -0.60", "C -0.96 -3.00 0.17", "H 1.20 -4.01 -0.90", "H 2.10 -2.49 -1.09", "H 1.65 -3.06 0.53", "H -1.94 -2.53 0.08", "H -0.68 -3.04 1.23", "H -1.03 -4.03 -0.20", "C -1.35 2.98 -0.51", "C 0.94 3.01 0.17", "H -1.67 3.06 0.53", "H -2.12 2.48 -1.09", "H -1.23 4.00 -0.91", "H 1.92 2.54 0.08", "H 1.00 4.04 -0.21", "H 0.66 3.05 1.23", "C 2.81 -0.46 1.32", "H 0.34 1.24 2.77", "H 1.53 0.16 3.53", "H 2.06 1.62 2.69", "H 2.96 -1.03 0.41", "H 3.55 0.35 1.33", "H 3.03 -1.12 2.18", "Ge 0.55 2.15 -2.52", "Ge 1.37 -1.27 -3.71", "Ge -1.39 1.26 -3.71", "Ge -4.08 -1.37 -3.49", "Ge -1.57 -4.24 -3.46", "Ge 2.27 0.36 -2.09", "Ge 3.29 5.23 -1.92", "Ge -3.31 -5.23 -1.92", "Ge 1.55 4.23 -3.46", "Ge -2.81 -2.85 -5.08", "Ge -0.01 0.00 -5.25"]}, "run_times": ["the ground state of a slab in VASP, in PBEsol and then r²SCAN, with its answer to a field (109 atoms): 1,872 s on 16 vCPUs (AMD EPYC).", "the ground state of a slab in VASP, in PBEsol and then r²SCAN and then HSE06 (109 atoms): 4,556 s on 16 vCPUs (AMD EPYC).", "a core hole of a slab in VASP, in PBEsol and then r²SCAN, 6 runs (109 atoms): 602 to 1,166 s each on 16 vCPUs (AMD EPYC, Intel Xeon).", "a core hole of a slab in VASP, in PBEsol and then r²SCAN and then HSE06, 6 runs (109 atoms): 2,160 to 3,208 s each on 16 vCPUs (AMD EPYC)."]}